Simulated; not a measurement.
{"formula": "KOs2O6", "space_group": "Fd-3m", "property": "relaxed structure and ground state", "method": {"name": "AM05", "program": "VASP 6.6.1", "in_general": "The crystal is relaxed with density functional theory in VASP, a plane-wave PAW code, using AM05, a GGA functional, with spin. DFT starts from a learned potential's guess (PET-MAD or PET-OMat) where that lies near the starting structure, and from the starting structure too where the guess goes far. A few collinear magnetic orders are tried wherever a moment survives, and the relaxation keeps the starting symmetry unless such an order lowers it. All this is at 0 K, for perfectly ordered crystals, without zero-point energy, spin–orbit coupling, a Hubbard U or long-range dispersion forces. VASP gives the energies, forces and stresses, and our own optimiser moves the atoms and the cell, with the stress corrected for the finite cutoff."}, "structure": {"origin_choice": 2, "cell": {"a": 10.107}, "sites": [["K", "8a", 0.125, 0.125, 0.125], ["Os", "16d", 0.5, 0.5, 0.5], ["O", "48f", 0.4352, 0.125, 0.125]], "relaxed_in": "AM05", "starting_structure": "a measured one from the Crystallography Open Database", "before_relaxation": {"space_group": "Fd-3m", "origin_choice": 2, "cell": {"a": 10.086}, "sites": [["K", "8a", 0.125, 0.125, 0.125], ["Os", "16d", 0.5, 0.5, 0.5], ["O", "48f", 0.436, 0.125, 0.125]]}}, "values": {"volume_Å3_per_atom": 14.34, "density_g_per_cm3": 6.63, "band_gap_eV": 0.0, "magnetic_order": "none"}, "measured": ["Measured at an unlisted temperature: a = 10.086 Å (Journal of Solid State Chemistry 179, 336, 2006; COD 1529026). The relaxed volume is 0.6% larger. In the measured cell, the relaxed fractional coordinates put every atom within 0.01 Å of its measured place."], "notes_on_the_results": {"notes": ["Relaxed KOs₂O₆: space group Fd-3m, 18 atoms in the primitive cell, 14.34 Å³ per atom, 6.63 g/cm³", "Neighbours: K has 18 O (6 at 3.13 and 12 at 3.62 Å). Os has 6 O at 1.90 Å [OsO₆ octahedron]. O has 2 Os at 1.90 Å (140° apart) and 3 K (1 at 3.13 and 2 at 3.62 Å). The shortest Os–Os distance is 3.57 Å.", "Elemental O couldn't be calculated in AM05, so there is no formation energy.", "Magnetism: no moments. No lower state came from starting with parallel or opposed spins.", "Band gap (AM05): none, so it is a metal. The density of states at the Fermi level, averaged over about 0.1 eV, is 0.31 per eV per atom."]}, "run_times": {"this_calculation": ["VASP, AM05 single point, 7 runs: from 26 s (18 atoms, 4×4×4 k-mesh, light settings) to 6.1 min (36 atoms, 32 k-points, spin-polarised, light settings) on 32 vCPUs, summing to 14 min.", "The learned potential PET-OMat, finite-difference Hessian to precondition DFT's relaxation (18 atoms): 10 s on 4 vCPUs (AMD EPYC).", "VASP, AM05 relaxation (18 atoms, 5×5×5 k-mesh, 3 steps): 2.1 min on 32 vCPUs (AMD EPYC).", "VASP, AM05 single point with band energies (18 atoms, 6×6×6 k-mesh, bands at 32 k-points): 2.3 min on 32 vCPUs (AMD EPYC).", "Together these used 9.6 vCPU-hours."]}}